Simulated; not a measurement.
{"formula": "ZnFeO(AsO4)", "space_group": "P2_12_12_1", "property": "Bader charges", "method": {"name": "r²SCAN+U (U = 2.5 eV on Fe), with Bader's analysis of the density", "program": "our DFT code", "known_error": "In our tests on over 100 crystals, our DFT code's and VASP's mean charges of an element differed by 0.01 e in the median, and by about 0.3 e at most, in perchlorates, where our DFT code's match a calculation with all the electrons."}, "notes": ["Sites are numbered by element in the order of the structure's list, and are given only where an element's atoms differ by 0.05 e or more.", "A Bader charge is not an oxidation state: in a salt it's usually smaller, and in an alloy it also counts how the atoms share the space.", "Our own script averages the atoms' charges, and gives any maximum of the density on a bond between two like atoms of a non-metal or metalloid to those atoms.", "The remaining notes are on the crystal's structure and ground state.", "In our tests on oxides, the gap in r²SCAN with a U missed measured ones by 0.5 eV on average, and was about as often too wide as too narrow.", "r²SCAN+U can choose the wrong magnetic order, or give one to a crystal that really has none."], "caution": "The crystal's structure or ground state is in some doubt; see the notes after the results.", "structure": {"cell": {"a": 6.099, "b": 8.106, "c": 8.248}, "sites": [["Zn", "4a", 0.1005, 0.155, 0.182], ["Fe", "4a", 0.2396, 0.7512, 0.0074], ["As", "4a", 0.0116, 0.0845, 0.8176], ["O", "4a", 0.0055, 0.1481, 0.3992], ["O", "4a", 0.0151, 0.3942, 0.597], ["O", "4a", 0.0617, 0.2209, 0.9653], ["O", "4a", 0.222, 0.6367, 0.7793], ["O", "4a", 0.2265, 0.0694, 0.6863]], "relaxed_in": "r²SCAN+U (U = 2.5 eV on Fe)", "starting_structure": "a calculated one from the Materials Project"}, "values": {"mean_charges_e": {"Zn": 1.38, "Fe": 1.96, "As": 2.84, "O": -1.23}, "charges_of_unlike_sites_e": {"O1": -1.21, "O2": -1.29, "O3": -1.2, "O4": -1.23, "O5": -1.24}, "mean_basin_volumes_Å3": {"Zn": 11.7, "Fe": 7.8, "As": 7.7, "O": 14.9}}, "ground_state": {"method": "r²SCAN+U", "program": "our DFT code", "energy_above_hull_meV_per_atom": 55, "magnetic_order": "antiferromagnetic"}, "notes_on_the_results": {"notes": ["The remaining notes are on the crystal's structure and ground state.", "The crystal's relaxation began in space group P2_1 with 32 atoms in the primitive cell, and ended within 0.03 Å of the higher symmetry of space group P2_12_12_1.", "Started from a learned potential's guess instead, DFT relaxes the crystal into another form, with space group Pmc2_1 and 12.88 Å³ per atom, which is 22 meV per atom lower, and which the energy above the hull doesn't count."]}, "run_times": {"this_property": ["Our DFT code, r²SCAN+U single point with Bader charges (32 atoms, 96 k-points, spin-polarised): 94 s on 16 vCPUs (AMD EPYC)."]}}